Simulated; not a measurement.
{"formula": "RbCu3S2", "space_group": "C2/m", "property": "effective masses", "method": {"name": "r²SCAN without spin–orbit coupling or phonons, as the bare bands' conductivity masses, averaged over each edge's carriers at 300 K", "program": "The DFT code and BoltzTraP2 26.3.1"}, "notes": ["A carrier's mass is the harmonic mean over directions.", "The distance to the next band is the least at one k-point, among the states within 0.1 eV of the edge.", "Coordinates of k are in the reciprocal axes of the conventional cell.", "The remaining notes are on the crystal's structure and ground state.", "A real form can lie above another if it is made at high pressure or temperature. DFT can also misrank two forms, as r²SCAN puts rutile above anatase, and hcp Co above bcc.", "r²SCAN puts Cu's and Ag's filled d levels too high, so such a compound's gap is typically 0.6 to 1.1 eV too narrow, and can close."], "caution": "Some of these results are doubtful; see the notes after them.", "structure": {"cell": {"a": 14.586, "b": 3.889, "c": 8.481, "beta": 111.84}, "sites": [["Rb", "4i", 0.1352, 0, 0.0428], ["Cu", "4i", 0.0645, 0, 0.4123], ["Cu", "4i", 0.3098, 0, 0.576], ["Cu", "4i", 0.4077, 0, 0.367], ["S", "4i", 0.1903, 0, 0.6791], ["S", "4i", 0.4749, 0, 0.75]], "relaxed_in": "r²SCAN", "starting_structure": "a calculated one from the Materials Project"}, "values": {"electron_mass_mₑ": 0.31, "electron_masses_by_direction_mₑ": {"normal to the ab plane": 0.28, "along b": 0.32, "along a": 0.33}, "electron_density_of_states_mass_mₑ": 0.29, "effective_density_of_conduction_states_at_300_K_per_cm3": 3.9e+18, "conduction_bottom_at": "Γ", "distance_to_the_next_conduction_band_eV": 0.64, "hole_mass_mₑ": 0.85, "hole_masses_by_direction_mₑ": {"along b": 0.3, "at 25° from [101]": 5.5, "at 6° from [10−1]": 20}, "hole_density_of_states_mass_mₑ": 2.8, "effective_density_of_valence_states_at_300_K_per_cm3": 1.2e+20, "valence_top_at": "zone-boundary point k = (1, 0, −0.5)", "distance_to_the_next_valence_band_eV": 0.03}, "ground_state": {"method": "r²SCAN", "program": "dft", "energy_above_hull_meV_per_atom": 39, "magnetic_order": "none"}, "notes_on_the_results": {"notes": ["The gap of these bands, 0.79 eV, is well under HSE06's with spin–orbit coupling, 1.54, so a light band's mass is probably too light.", "The remaining notes are on the crystal's structure and ground state.", "The crystal lies 39 meV per atom above another structure of this formula, one built by analogy with a form of CsCu₃S₂, in space group P-3m1."], "on_the_method": {"known_error": "These bands' gap is far from HSE06's, which our tests don't cover, and a light band's mass can then be off by a factor of two or more."}}, "run_times": {"this_property": ["r²SCAN single point with band energies, 5 runs (12 atoms, 108 k-points): from 9 s (bands at 69 k-points) to 24 s (bands at 320 k-points) on 16 vCPUs, summing to 74 s.", "r²SCAN single point with band energies (12 atoms, 108 k-points, bands at 40 k-points): 19 s on 4 vCPUs (AMD EPYC).", "BoltzTraP2, band interpolation and Boltzmann transport (12 atoms, 4 bands, 595 irreducible k-points): 26 s on 4 vCPUs (AMD EPYC).", "Together these used 23 vCPU-minutes."]}}